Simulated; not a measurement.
{"formula": "LaYSb", "space_group": "I4/mmm", "property": "electric field gradients and quadrupole couplings", "method": {"name": "r²SCAN+rVV10", "program": "dft", "known_error": "In our tests on 74 crystals, none a known magnet or with a U, 83 quadrupole couplings lay typically 10% from the measured ones, but small ones can be far off, and in four salts with nearly degenerate d orbitals Fe's Mössbauer splittings were mostly 1.6 to 3 times too large."}, "notes": ["The gradients are for atoms at rest. Vzz is the tensor's principal value of largest size. A coupling is the size of eQVzz/h, for the isotope's tabulated quadrupole moment Q (Stone, IAEA, INDC(NDS)-0833, 2021).", "Spin–orbit coupling is left out, which can move the gradients at and beside Sb. In our tests it moved some heavy elements' by next to nothing, and Bi's in Bi₂Se₃ by over half.", "The gradients are those of the magnetic state, whose order, uneven filling of the orbitals or slight distortion can give a site a gradient or an asymmetry that the structure's symmetry forbids. Where it makes a site's atoms differ, the largest is given. An NQR line leaves out the hyperfine field of that order, which would split it."], "caution": "Some of these results are doubtful; see the notes after them.", "values": {"sites": {"La": {"Vzz_1e21_V_per_m2": -23.0, "asymmetry": 0.36, "isotope": "139La", "quadrupole_coupling_size_MHz": 115, "highest_NQR_line_MHz": 24.2}, "Y": {"Vzz_1e21_V_per_m2": -3.95, "asymmetry": 0.0}, "Sb": {"Vzz_1e21_V_per_m2": -0.68, "asymmetry": 0.0, "Vzz_axis": "along c (towards a neighbouring Y)", "isotope": "121Sb", "quadrupole_coupling_size_MHz": 8.92, "highest_NQR_line_MHz": 2.68}}}, "structure": {"cell": {"a": 4.452, "c": 17.725}, "sites": [["La", "4c", 0, 0.5, 0], ["Y", "4e", 0, 0, 0.1806], ["Sb", "4e", 0, 0, 0.355]], "relaxed_in": "r²SCAN+rVV10", "starting_structure": "a calculated one from the Alexandria database"}, "ground_state": {"method": "r²SCAN+rVV10", "program": "dft", "energy_above_hull_meV_per_atom": 23, "magnetic_order": "ferromagnetic", "kind_of_order_is_decided_in_this_method": false}, "notes_on_the_results": {"notes": ["By Löwdin's projections, Sb's p orbital along the axis of Vzz holds 1.27 electrons, and the two across it 1.30 each on average. These counts move charge from anions to cations, so they compare only between sites with like neighbours, and to about 0.03 electron. In our tests an imbalance of under 0.2 electron followed the gradient poorly.", "At La and Y, a coarser mesh of k-points may change the gradient by up to a quarter, or by 0.04 × 10²¹ V/m² where it is small.", "The remaining notes are on the crystal's structure and ground state.", "Another structure of this formula, one built by analogy with a form of LaScSb, in space group I4/mmm too but with its atoms arranged differently, lies 21 meV per atom below the crystal.", "The magnetic order is undecided, since the lowest states are too close to rank with confidence. DFT often gives a metal weak moments that the real one lacks, so this one's may not be real."]}, "run_times": {"this_property": ["r²SCAN+rVV10 single point with electric field gradients, 2 runs (6 atoms, spin-polarised): 26 s (1,125 k-points) and 38 s (2,352 k-points) on 16 vCPUs.", "r²SCAN+rVV10 single point (6 atoms, 512 k-points, spin-polarised): 2.4 min on 4 vCPUs (Intel Xeon).", "Together these used 27 vCPU-minutes."]}}